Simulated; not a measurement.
{"formula": "YPdPtAl", "space_group": "P6_3mc", "property": "relaxed structure and formation energy", "method": {"name": "r²SCAN", "program": "our DFT code", "known_error": "On alloys and other crystals with few anions or none in our tests, it missed measured formation enthalpies by 0.05 eV per atom and volumes by 1.5% on average. Its competing phases and elements may have used any of our builds. Put on one zero, their energies agreed within 0.13 meV per atom in nine of ten, but about one magnetic run in fifty ended in another state."}, "notes": ["A learned potential took the relaxation's first steps, and DFT finished it. No distortion of lower symmetry was looked for, except any that an order of spins or orbitals brings, so the crystal may be unstable against one.", "The values with spin–orbit coupling rest on a further run, with no atom moved. All the others leave it out. In our tests on six compounds, our DFT code and VASP differed by 0.01 eV per atom on average in the coupling's effect on the formation energy.", "The hull is built from a list of measured and predicted phases of these elements, in the same method. Most of those were relaxed by a learned potential and then loosely by DFT, which in a few left the potential's cell as it was.", "In our tests the cohesive energies of 22 transition metals missed by 0.4 eV per atom on average, and a compound carries its elements' errors in proportion.", "The states at the Fermi level are averaged over about 0.1 eV.", "The formation energy is relative to hcp Y (ferromagnetic in r²SCAN, unlike the real metal; the moments lower that metal by about 40 meV per Y atom), fcc Pd (ferromagnetic in r²SCAN, unlike the real metal; the moments lower that metal by about 10 meV per Pd atom), fcc Pt and fcc Al.", "Our list of phases has no other structure of this formula, so none was compared."], "structure": {"cell": {"a": 4.325, "c": 9.22}, "sites": [["Y", "2b", "1/3", "2/3", 0], ["Pd", "2b", "1/3", "2/3", 0.3302], ["Pt", "2b", "1/3", "2/3", 0.6704], ["Al", "2a", 0, 0, 0.2404]], "relaxed_in": "r²SCAN", "before_relaxation": {"source": "a calculated one from the Open Quantum Materials Database", "space_group": "P6_3mc", "cell": {"a": 4.357, "c": 9.221}, "sites": [["Y", "2b", "1/3", "2/3", 0], ["Pd", "2b", "1/3", "2/3", 0.3315], ["Pt", "2b", "1/3", "2/3", 0.6692], ["Al", "2a", 0, 0, 0.2402]]}}, "values": {"formation_energy_eV_per_atom": -1.136, "energy_above_hull_meV_per_atom": 12, "cohesive_energy_eV_per_atom": 5.51, "band_gap_eV": 0.0, "states_at_fermi_level_per_eV_per_atom": 0.51, "unenhanced_sommerfeld_coefficient_mJ_per_K2_per_mol_of_atoms": 1.21, "density_g_per_cm3": 9.28, "volume_Å3_per_atom": 18.67, "magnetic_order": "none", "formation_energy_with_spin_orbit_eV_per_atom": -1.123, "band_gap_with_spin_orbit_eV": 0.0, "states_at_fermi_level_with_spin_orbit_per_eV_per_atom": 0.51, "dimensions_of_bonding": 3, "is_polar": true, "nearest_neighbours_Å": {"Pt–Al": 2.58, "Pd–Al": 2.63, "Y–Pd": 2.95}, "neighbours": {"Y": "4 Pd (3 at 2.95 and 1 at 3.04 Å), 4 Pt (3 at 2.95 and 1 at 3.04 Å) and 6 Al (3 at 3.34 and 3 at 3.46 Å)", "Pd": "3 Al at 2.63 Å, 4 Pt (3 at 2.90 and 1 at 3.14 Å) and 4 Y (3 at 2.95 and 1 at 3.04 Å)", "Pt": "3 Al at 2.58 Å, 4 Pd (3 at 2.90 and 1 at 3.14 Å) and 4 Y (3 at 2.95 and 1 at 3.04 Å)", "Al": "3 Pt at 2.58 Å, 3 Pd at 2.63 Å and 6 Y (3 at 3.34 and 3 at 3.46 Å) [distorted icosahedron]"}, "lowest_mixture_of_other_formulas": [{"formula": "YPd5Al2", "space_group": "I4/mmm", "share_of_atoms": 0.4, "formation_energy_eV_per_atom": -0.957, "structure_is_from": "the Materials Project"}, {"formula": "Y2Pt4Al3", "space_group": "Cmce", "share_of_atoms": 0.225, "formation_energy_eV_per_atom": -1.257, "structure_is_from": "Alexandria"}, {"formula": "YPtAl", "space_group": "Pnma", "share_of_atoms": 0.225, "formation_energy_eV_per_atom": -1.241, "structure_is_from": "the Materials Project"}, {"formula": "YPt", "space_group": "Pnma", "share_of_atoms": 0.15, "formation_energy_eV_per_atom": -1.351, "structure_is_from": "the Materials Project"}], "energy_above_that_mixture_meV_per_atom": 12}, "notes_on_the_results": {"notes": ["No lower state came from starting with parallel or opposed spins."]}, "run_times": {"relaxation_and_ground_state": ["The learned potential PET-MAD, first guess at the structure, which DFT may not use (8 atoms): 10 s on 4 vCPUs (Intel Xeon).", "Our DFT code, r²SCAN single point, 8 runs: from 9 s (8 atoms, 256 k-points, light settings) to 39 s (16 atoms, 128 k-points, spin-polarised, light settings) on 4 vCPUs (AMD EPYC), summing to 2.6 min.", "Our DFT code, r²SCAN single point, 2 runs (16 atoms, 128 k-points, spin-polarised, light settings): 21 to 22 s each on 16 vCPUs (AMD EPYC).", "Our DFT code, r²SCAN relaxation (8 atoms, 324 k-points, 5 steps): 19 s on 4 vCPUs (AMD EPYC).", "Our DFT code, r²SCAN single point with band energies (8 atoms, 405 k-points, bands at 128 k-points): 28 s on 4 vCPUs (AMD EPYC).", "Our DFT code, r²SCAN single point with density of states (8 atoms, 196 k-points, 1,568-point k-mesh for the density of states): 21 s on 4 vCPUs (AMD EPYC).", "Our DFT code, r²SCAN+SOC single point with density of states (8 atoms, 196 k-points, 1,568-point k-mesh for the density of states): 22 s on 16 vCPUs (AMD EPYC).", "Together these used 33 vCPU-minutes."]}}